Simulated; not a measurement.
{"formula": "Sc4V2Ge3C3", "space_group": "C2/c", "property": "orbital make-up of the electronic states", "method": {"name": "r²SCAN, with Löwdin's projections of the states", "program": "our DFT code", "known_error": "In our tests on 61 crystals, our DFT code and VASP agreed within 0.05 eV on a centre and 1 point on a share nine times in ten, but another choice of orbitals often changes a share by 10 to 60% of itself, and typically moves a centre by 0.1 eV, or by 0.3 for an early metal's d and 0.7 for a metal's p."}, "notes": ["Our DFT code projects the states on free atoms' orbitals, made orthogonal by Löwdin's method, and our own script averages over energy, so counts and shares are approximate.", "A shell's centre is the mean energy of the middle 80% of its filled states, over all its element's atoms, and its marks are the means around their 10% and 90% points. Its count includes its share of the bonds, so a formally empty shell has one too.", "Energies are from the Fermi level, and states are counted down to −17 eV. A shell may have gaps between its marks, so its centre is a mean and needn't be a level. Weight in a distant band can pull a mark far out, and the centre too.", "Densities of states are of both spins, and are converged to about 5%, except beside narrow peaks and in dips. Those at the Fermi level are averaged over about 0.1 eV, so beside a steep edge they take in its tail.", "The rest of the states lies in shells that aren't named, such as most elements' outer s, or in no orbital, as between the atoms. Most metals' empty p shells aren't projected on, so their neighbours' counts and shares take in part of that weight.", "The d shell of Sc is wide enough to take in part of the neighbours' states, so its weight in the filled states and at the Fermi level can be too high."], "values": {"filled_shells": {"Sc 3d": {"electrons_per_atom": 1.8, "centre_eV": null, "lower_mark_eV": null, "upper_mark_eV": -0.4}, "V 3d": {"electrons_per_atom": 3.8, "centre_eV": -2.51, "lower_mark_eV": -6.0, "upper_mark_eV": -0.4}, "Ge 4s": {"electrons_per_atom": 1.5, "centre_eV": -8.63, "lower_mark_eV": -11.6, "upper_mark_eV": -4.6}, "Ge 4p": {"electrons_per_atom": 3.0, "centre_eV": -3.02, "lower_mark_eV": null, "upper_mark_eV": -1.1}, "C 2p": {"electrons_per_atom": 3.4, "centre_eV": -3.15, "lower_mark_eV": -4.5, "upper_mark_eV": -1.9}}, "states_at_the_fermi_level_per_eV_per_atom": 0.44, "mean_states_per_eV_per_atom_in_ranges_from_the_fermi_level": {"−1.5 to 0 eV": 0.32, "−0.3 to 0 eV": 0.42, "0 to 0.3 eV": 0.41, "0 to 1.5 eV": 0.52}, "shares_at_the_fermi_level_percent": {"V 3d": 46, "Sc 3d": 35, "Ge 4p": 9, "C 2p": 5, "Ge 4s": 1, "the rest": 3}, "states_at_the_fermi_level_per_eV_per_atom_of_its_element": {"Sc 3d": 0.46, "V 3d": 1.24, "Ge 4s": 0.013, "Ge 4p": 0.16, "C 2p": 0.093}}, "structure": {"cell": {"a": 9.612, "b": 5.584, "c": 13.422, "beta": 104.17}, "sites": [["Sc", "8f", 0.1169, 0.0755, 0.0978], ["Sc", "8f", 0.2124, 0.0872, 0.4022], ["V", "8f", 0.0613, 0.4132, 0.9246], ["Ge", "4e", 0, 0.8518, 0.25], ["Ge", "8f", 0.1353, 0.4493, 0.2482], ["C", "4c", 0.25, 0.25, 0], ["C", "8f", 0.0762, 0.2711, 0.5001]], "relaxed_in": "r²SCAN", "starting_structure": "a calculated one from the Open Quantum Materials Database"}, "ground_state": {"method": "r²SCAN", "program": "our DFT code", "energy_above_hull_meV_per_atom": 28, "magnetic_order": "none"}, "notes_on_the_results": {"notes": ["Part of Sc 3d lies far down, among the s bands, which pull its lower mark down to −8.0 eV, and can pull its centre too, which comes out at −2.62 eV, so neither is given as a value.", "Part of Ge 4p lies far down, among the s bands, which pull its lower mark down to −7.3 eV, so that isn't given as a value.", "Within 1.5 eV of the Fermi level the density of states, per eV and atom and averaged over about 0.1 eV, is highest (0.69) at +1.05 eV. Within 1.5 eV of the Fermi level it is lowest (0.12) at −0.90 eV."]}, "run_times": {"this_property": ["Our DFT code, r²SCAN single point with density of states (24 atoms, 8×8×8 k-mesh, 14×14×14 k-mesh for the density of states): 4.4 min on 16 vCPUs (Intel Xeon)."]}}